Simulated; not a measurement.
{"formula": "LaAgSe2", "space_group": "R-3m", "property": "electric field gradients and quadrupole couplings", "method": {"name": "r²SCAN+rVV10", "program": "dft", "known_error": "In our tests on 74 crystals, 83 quadrupole couplings of various elements lay typically 10% from the measured ones, and within 25% four times in five, though small ones can be far off."}, "notes": ["The gradients are for atoms at rest. Vzz is the tensor's principal value of largest size. A coupling is the size of eQVzz/h, for the isotope's tabulated quadrupole moment Q (Stone, IAEA, INDC(NDS)-0833, 2021).", "The remaining notes are on the crystal's structure and ground state.", "r²SCAN+rVV10 puts Cu's and Ag's filled d levels too high, so such a compound's gap is typically 0.6 to 1.1 eV too narrow, and can close."], "values": {"sites": {"Ag": {"Vzz_1e21_V_per_m2": 2.06, "asymmetry": 0.0}, "La": {"Vzz_1e21_V_per_m2": 6.03, "asymmetry": 0.0, "Vzz_axis": "along c", "isotope": "139La", "quadrupole_coupling_size_MHz": 30.0, "highest_NQR_line_MHz": 6.44}, "Se": {"Vzz_1e21_V_per_m2": -3.88, "asymmetry": 0.0}}}, "structure": {"cell": {"a": 4.384, "c": 18.464}, "sites": [["Ag", "3a", 0, 0, 0], ["La", "3b", 0, 0, 0.5], ["Se", "6c", 0, 0, 0.2537]], "relaxed_in": "r²SCAN+rVV10", "starting_structure": "a calculated one from the Alexandria database"}, "ground_state": {"method": "r²SCAN+rVV10", "program": "dft", "energy_above_hull_meV_per_atom": 85, "magnetic_order": "none"}, "notes_on_the_results": {"notes": ["The remaining notes are on the crystal's structure and ground state.", "Another structure of this formula, one built by analogy with a form of LaCuSe₂, in space group P2_1/c, lies 85 meV per atom below the crystal."]}, "run_times": {"this_property": ["r²SCAN+rVV10 single point with electric field gradients (4 atoms, 392 k-points): 13 s on 4 vCPUs (Intel Xeon)."]}}